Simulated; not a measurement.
{"title": "Cl* + H* → HCl(g), at an atom of a step's edge and a top atom bonded to it (C–Cl and Si–H) on otherwise H-covered 4H-SiC(0001) with bilayer steps", "sort": "recombinative desorption", "process": "epitaxy on 4H-SiC from the vapour, or its doping, pretreatment or contamination", "equation": "Cl* + H* → HCl(g)", "surface": "H-covered 4H-SiC(0001) with bilayer steps: the face that ends in Si, with a strip of the top bilayer, four zigzag chains wide, that runs along ⟨11-20⟩ and repeats every eight. The slab is two atomic layers thinner between the strips. The site is at the edge that ends in atoms with one dangling bond each. At the other edge, a top atom of Si is bonded to the lower terrace, and one of C bears two H. The terraces are far narrower than an off-axis wafer's, and only one of the polytype's two sorts of bilayer is on top. Each dangling bond bears H, except at the reacting site. The site is an atom of a step's edge and a top atom bonded to it (C and Si), of which the first bears Cl and the second H. In the equation, * marks a group on the surface.", "series": [{"series": "recombinative desorption, as the site changes (reaction: Cl* + H* → HCl(g); crystal: 4H-SiC; face: (0001) with bilayer steps; cover of the other sites: H)", "what_changes": "the site", "here": "at an atom of a step's edge and a top atom bonded to it (C–Cl and Si–H)"}, {"series": "recombinative desorption, as the reaction changes (crystal: 4H-SiC; face: (0001) with bilayer steps; cover of the other sites: H; site: an atom of a step's edge and a top atom bonded to it)", "what_changes": "the reaction", "here": "Cl* + H* → HCl(g), at an atom of a step's edge and a top atom bonded to it (C–Cl and Si–H)"}, {"series": "recombinative desorption, as the face changes (reaction: Cl* + H* → HCl(g); crystal: 4H-SiC; cover of the other sites: H; site: an atom of a step's edge and a top atom bonded to it)", "what_changes": "the face", "here": "(0001) with bilayer steps, at an atom of a step's edge and a top atom bonded to it (C–Cl and Si–H)"}], "method": {"slab": "The slab has 6 atomic layers, and was built at the bulk's r²SCAN+rVV10 lattice constants. Its lowest two layers are held, as is the underside's ending of H. The top's reconstruction and cover were chosen, and weren't tested against others. For this record DFT relaxed all but the 96 held atoms of the slab's 224 (Si₈₀C₈₀H₆₃Cl), in a periodic cell of 12.30 by 21.30 Å at 90° (2.62 nm²) that is 22.5 Å high.", "dft": "Plane-wave PAW DFT in our DFT code, with a cutoff of 510 eV (around which the plane waves fade out), the single k-point (0.25, 0.25), Gaussian smearing of 0.02 eV and a dipole correction. Each gas is one molecule in a box, at the same cutoff. Structures were converged on r²SCAN+rVV10's own forces, to 0.03 eV/Å unless a doubt says otherwise, by our optimiser, in which a learned potential only chooses the next point. Each energy is then a single point with a search for lower electronic states, magnetic ones included. The values in HSE06-D3(BJ), rev-vdW-DF2 and RPBE are such single points on r²SCAN+rVV10's structures, and not those methods' own minima or saddles. RPBE has no dispersion term, so can put a state that dispersion binds, as it does a large adsorbed molecule, far too high.", "search": "Paths were searched with the potential PET-MAD (PET-MAD-S 1.6, learned from r²SCAN without spin), with D3(BJ) added. From 3 choices of reacting atoms it relaxed 95 poses with the bonds half made, tried to climb from 3 of them to saddles, and drove the bonds from 10 other starts, and found 7 paths, repeats included. 2 of the lowest paths were then tried in DFT. The record gives one that runs downhill from the gas if there is one, and otherwise the lowest, preferring those without side reactions. Each saddle has a negative curvature in DFT, and was followed down on both sides. A lower path, or another reaction altogether, may exist.", "clusters": "A value “on a cluster” is the slab's in HSE06-D3(BJ), plus the named method's less HSE06-D3(BJ)'s on C10H27ClSi8, which is cut from each structure around the reacting atoms, with H on its 22 cut bonds. A gas is its own cluster. Those runs are our DFT code's, all-electron and scalar-relativistic, with the functionals in x2c-TZVPPall with added diffuse functions, and with no counterpoise correction. Whatever the cluster leaves out, such as most of a molecule's binding by dispersion, stays the hybrid's. As a test of the cut, the change from r²SCAN+rVV10 to HSE06-D3(BJ) in the reaction energy differs by 0.04 eV between cluster and slab, or 2% of that value.", "zero_point_terms": "They are harmonic, from the vibrations of 10 atoms at and around the reacting bonds, with all the others held. Each is for r²SCAN+rVV10's own states, and needn't suit a method whose value is between others."}, "known_errors": ["This sort of step missed our check against measurements. Against 6 measured barriers to the desorption of H₂ from Si, Ge and diamond, and of HCl and HBr from Ge, with zero-point terms added and the lowest of our mechanisms for each, r²SCAN+rVV10 was off by 0.33 eV on average (15% of their mean size), and too high in 4. On the same structures the error was 0.34 eV (15%) in HSE06-D3(BJ), 0.43 eV (19%) in rev-vdW-DF2, 0.49 eV (21%) in RPBE. Of 8 differences over 0.3 eV between those cases, r²SCAN+rVV10 had the right sign in 8, and was off by 0.63 eV (39%) on average. Most of the references rest on desorption peaks with an assumed prefactor, and are uncertain by about 15%. The largest misses, on diamond, are each for one mechanism. ", "In 94 random steps of this kind, a second search with two to four times the tries found a path more than 0.1 eV lower, or one with no barrier, in 6, where barriers averaged 1.0 eV. Six slower ones hadn't ended, and neither search can find a mechanism that wasn't among its routes.", "On our structures, mostly of non-metals, VASP's single points repeated 133 of r²SCAN+rVV10's barriers to 0.008 eV on average (1% of their mean size), and 159 reaction energies to 0.012 eV (1%). A finer k-mesh moved such values by under 0.01 eV on average (under 1%), and by 0.17 eV at most.", "Energies are electronic ones, extrapolated to no smearing, with no zero-point, thermal or entropy terms and no spin–orbit coupling. They hold for this slab and coverage, and the slab's size wasn't varied for this case."], "doubts": ["Some of these results are doubtful; see the notes after them."], "reacting_bonds": {"site_and_mechanism": "the two groups join and leave", "bonds_to_form": ["Cl224–H223"], "bonds_to_break": ["Si15–H223"], "pairs_that_the_search_drew_together": ["C30–H223"], "bonds_free_to_break_or_stay": ["C30–Cl224"]}, "outcome": "One saddle was found on the path. After that the atoms had to be dragged into the product's bonding, and fell out of it when they were let go, so the path's end is no minimum. The path's largest rise is from intermediate 1 to the products apart.", "values": [{"quantity": "barrier, for a part of the step", "definition": "The energy of the saddle less that of the surface before the step. The path itself starts 1.66 eV above the latter, and no barrier between those two was calculated.", "eV": {"r²SCAN+rVV10": 2.51, "HSE06-D3(BJ)": 2.78, "rev-vdW-DF2": 2.59, "RPBE": 2.32, "ωB97M-V on a cluster": null}, "agreement": "The slab's 3 methods with dispersion span 0.27 eV, or 11% of r²SCAN+rVV10's value.", "zero_point_term_to_add_eV": {"r²SCAN+rVV10": -0.12}}, {"quantity": "largest rise", "definition": "Each method's own largest rise from one state to a later one, between the reactants and the products, among the states that it calculated. In r²SCAN+rVV10 it's from intermediate 1 to the products apart.", "eV": {"r²SCAN+rVV10": 4.07, "HSE06-D3(BJ)": 4.12, "rev-vdW-DF2": 3.83, "RPBE": 3.37, "ωB97M-V on a cluster": 4.13}, "agreement": "The slab's 3 methods with dispersion span 0.29 eV, or 7% of r²SCAN+rVV10's value.", "zero_point_term_to_add_eV": {"r²SCAN+rVV10": -0.16}}, {"quantity": "reaction energy", "definition": "The energy of the products apart less that of the surface before the step. It's negative where the step releases energy. The surface after is the lowest of 2 relaxed forms.", "eV": {"r²SCAN+rVV10": 1.83, "HSE06-D3(BJ)": 1.92, "rev-vdW-DF2": 1.78, "RPBE": 1.15, "ωB97M-V on a cluster": 1.92}, "agreement": "The slab's 3 methods with dispersion agree on the sign, and span 0.14 eV, or 8% of r²SCAN+rVV10's value. RPBE, without dispersion, has the same sign as r²SCAN+rVV10.", "zero_point_term_to_add_eV": {"r²SCAN+rVV10": -0.1}}], "notes": ["Where two minima follow each other on the path, the saddle between them wasn't located. They can differ in conformation or in bonding.", "No rate is given, since the barrier or the vibrations that were calculated don't support one.", "ωB97M-V on a cluster gave no energy for the saddle. A closed shell or a doublet on the cluster can't stand for the slab's spin."], "states": {"about": "All of these are r²SCAN+rVV10's, unless a key names another method. An atom's number is its place in the cell, and a bonded neighbour is any atom within about 1.3 times the sum of the covalent radii, which at a saddle can be a mere contact. Energies count from the surface before the step, with any arriving gas far away. An imaginary wavenumber is from DFT's curvature along a direction that the optimiser's model gave, so its size is a lower limit. Stiff vibrations are the harmonic ones above 1300 cm⁻¹, of the atoms around the reacting bonds alone. Bader's charges are left out where their basins were doubtful, and on a slab with covalent bonds between like atoms, where their signs can mislead. Löwdin's are on another scale, and are too positive by the electrons that their orbitals miss, as their mean shows. Atoms' moments are Hirshfeld's. A slab's gap and edges are those of the whole thin slab at its k-points, surface states and underside included, so they aren't the material's own. Those points omit Γ, so they can overstate even the slab's gap, and serve only to compare states. Where a molecule has no bound empty level, its LUMO is a state of its box. The dipole is the whole cell's, and is positive where its positive end is on top.", "in_order": [{"state": "the surface before the step", "is": "a minimum", "energy_eV": 0.0, "lengths_Å": {"Cl224–H223": 3.05, "Si15–H223": 1.49, "C30–H223": 2.74, "C30–Cl224": 1.84}, "stiff_vibrations_per_cm": [2196, 2203, 3018], "bonded_neighbours_Å": {"Si15": "H223 1.49, C27 1.87, C31 1.87, C30 1.88", "C30": "Cl224 1.84, Si15 1.88, Si14 1.88, Si46 1.91", "H223": "Si15 1.49", "Cl224": "C30 1.84"}, "loewdin_charges_e": {"Si15": 0.99, "C30": -0.71, "H223": -0.09, "Cl224": -0.04, "mean of all atoms": 0.04}, "gap_eV": {"r²SCAN+rVV10": 3.34, "HSE06-D3(BJ)": 3.97}, "band_edges_from_the_vacuum_eV": {"r²SCAN+rVV10": {"highest_filled": -6.0, "lowest_empty": -2.66}, "HSE06-D3(BJ)": {"highest_filled": -6.39, "lowest_empty": -2.42}}, "dipole_e_Å": -2.46}, {"state": "the path's start", "is": "a minimum", "energy_eV": 1.66, "lengths_Å": {"Cl224–H223": 2.79, "Si15–H223": 1.48, "C30–H223": 2.78, "C30–Cl224": 3.16}, "other_bonds_since_the_reactants": "Si15–Cl224 formed, and Si15–C27 parted"}, {"state": "the saddle", "is": "a saddle", "energy_eV": 2.51, "lengths_Å": {"Cl224–H223": 2.05, "Si15–H223": 1.58, "C30–H223": 2.98, "C30–Cl224": 3.14}, "angles_deg": {"Si15–H223–Cl224": 84, "C30–Cl224–H223": 66}, "imaginary_wavenumber_per_cm": 224, "stiff_vibrations_per_cm": [1630, 2199, 3035], "bonded_neighbours_Å": {"Si15": "H223 1.58, C30 1.83, C31 1.85, C27 1.97, Cl224 2.45", "C30": "Si15 1.83, Si14 1.85, Si46 1.85", "H223": "Si15 1.58", "Cl224": "Si15 2.45"}, "loewdin_charges_e": {"Si15": 1.02, "C30": -0.77, "H223": 0.03, "Cl224": -0.26, "mean of all atoms": 0.04}, "moments_muB": {"cell": 0.0, "C30": -0.6, "Cl224": 0.42, "H223": 0.2}, "gap_eV": {"r²SCAN+rVV10": 0.81, "HSE06-D3(BJ)": 1.43}, "dipole_e_Å": -2.65}, {"state": "intermediate 1", "is": "a minimum", "energy_eV": -2.24, "lengths_Å": {"Cl224–H223": 3.27, "Si15–H223": 2.42, "C30–H223": 1.1, "C30–Cl224": 3.18}, "stiff_vibrations_per_cm": [2199, 3016, 3017], "bonded_neighbours_Å": {"Si15": "C30 1.86, C31 1.86, C27 1.87, Cl224 2.07", "C30": "H223 1.10, Si15 1.86, Si14 1.88, Si46 1.88", "H223": "C30 1.10", "Cl224": "Si15 2.07"}, "loewdin_charges_e": {"Si15": 1.16, "C30": -0.95, "H223": 0.22, "Cl224": -0.26, "mean of all atoms": 0.04}, "gap_eV": {"r²SCAN+rVV10": 3.37, "HSE06-D3(BJ)": 3.99}, "dipole_e_Å": -2.52, "other_bonds_since_the_reactants": "Si15–Cl224 formed"}, {"state": "the path's end", "is": "no minimum, but the point to which the atoms were dragged", "energy_eV": 1.61, "lengths_Å": {"Cl224–H223": 1.28, "Si15–H223": 3.47, "C30–H223": 3.07, "C30–Cl224": 3.99}}, {"state": "the surface after the step", "is": "a minimum", "stiff_vibrations_per_cm": [2165, 3041], "bonded_neighbours_Å": {"Si15": "C30 1.73, C31 1.83, C27 1.84", "C30": "Si15 1.73, Si14 1.83, Si46 1.84"}, "loewdin_charges_e": {"Si15": 1.16, "C30": -1.04, "mean of all atoms": 0.04}, "gap_eV": {"r²SCAN+rVV10": 2.05, "HSE06-D3(BJ)": 2.69}, "band_edges_from_the_vacuum_eV": {"r²SCAN+rVV10": {"highest_filled": -5.47, "lowest_empty": -3.43}, "HSE06-D3(BJ)": {"highest_filled": -5.84, "lowest_empty": -3.14}}, "dipole_e_Å": -2.35}, {"state": "the leaving gas", "is": "a molecule of HCl", "lengths_Å": {"Cl224–H223": 1.28}, "stiff_vibrations_per_cm": [2972], "bonded_neighbours_Å": {"H223": "Cl224 1.28", "Cl224": "H223 1.28"}, "loewdin_charges_e": {"H223": 0.28, "Cl224": -0.19, "mean of all atoms": 0.05}, "homo_lumo_gap_eV": {"r²SCAN+rVV10": 7.77, "HSE06-D3(BJ)": 8.29}}]}, "structures": {"about": "Positions in Å of the reacting groups and the atoms that hold them, with the vacuum along +z. The slab is periodic in its plane, so two bonded atoms may be printed a cell apart. The minima and saddles are r²SCAN+rVV10's.", "the path's start": "Si14 3.10 8.74 12.77; Si15 6.18 9.61 13.12; C27 6.11 6.84 12.05; C30 4.68 9.45 12.08; C31 7.76 9.80 12.14; Si46 4.64 9.73 10.24; H223 6.28 8.57 14.17; Cl224 5.95 11.34 14.27", "the saddle": "Si14 3.06 8.77 12.77; Si15 6.17 8.85 12.77; C27 6.15 6.99 12.13; C30 4.61 9.48 12.05; C31 7.71 9.65 12.11; Si46 4.61 9.75 10.23; H223 6.25 8.32 14.25; Cl224 6.00 10.29 14.74", "the surface after the step": "Si14 3.11 8.79 12.74; Si15 6.09 8.81 12.42; C27 6.16 6.98 12.16; C30 4.60 9.64 12.12; C31 7.69 9.64 12.12; Si46 4.61 9.77 10.28"}, "notes_on_the_results": {"doubts": ["As relaxed, the path's start differs from the surface as it was built and described: it has gained 1 Si–Cl bond and has lost 1 C–Cl bond and 1 Si–C bond.", "The path's start lies 1.66 eV above the surface before the step. No path up to it was converged, so a higher saddle may lie there.", "By the path's start, Si15–C27 parted too. The equation doesn't show that, and the energies include it.", "Another proposed path, which might be lower, came to nothing in DFT. It reacted in another way first."]}, "run_times": ["relaxations with the learned potential PET-MAD and D3(BJ) (224 atoms): 79 s on 8 vCPUs (AMD EPYC).", "search for the step's paths with the learned potential PET-MAD and D3(BJ) (224 atoms): 7,907 s on 16 vCPUs (AMD EPYC).", "r²SCAN+rVV10 relaxation in our DFT code, with the learned potential PET-MAD choosing the steps, 3 runs (222 to 224 atoms): 97 to 138 s each on 16 vCPUs (AMD EPYC, Intel Xeon).", "r²SCAN+rVV10 single point in our DFT code, with a search for lower electronic states, 8 runs (222 to 224 atoms): 111 to 601 s each on 16 vCPUs (AMD EPYC).", "r²SCAN+rVV10 search for saddles and their ends in our DFT code, with the learned potential PET-MAD choosing the steps (224 atoms): 14,062 s on 16 vCPUs (AMD EPYC).", "r²SCAN+rVV10 relaxation of a molecule in our DFT code, with the learned potential PET-MAD choosing the steps (2 atoms): 10 s on 8 vCPUs (AMD EPYC).", "r²SCAN+rVV10 single point of a molecule in our DFT code, with a search for lower electronic states (2 atoms): 15 s on 8 vCPUs (AMD EPYC).", "rev-vdW-DF2 single point of a molecule in our DFT code, with a search for lower electronic states (2 atoms): 11 s on 8 vCPUs (AMD EPYC).", "RPBE single point of a molecule in our DFT code, with a search for lower electronic states (2 atoms): 6 s on 8 vCPUs (AMD EPYC).", "HSE06-D3(BJ) single point of a molecule in our DFT code, with a search for lower electronic states (2 atoms): 10 s on 8 vCPUs (AMD EPYC).", "rev-vdW-DF2 single point in our DFT code, with a search for lower electronic states (224 atoms): 138 s on 16 vCPUs (AMD EPYC).", "RPBE single point in our DFT code, with a search for lower electronic states (224 atoms): 66 s on 16 vCPUs (AMD EPYC).", "HSE06-D3(BJ) single point in our DFT code, with a search for lower electronic states (224 atoms): 23 s on one H200.", "rev-vdW-DF2 single points on 3 structures in our DFT code, with a search for lower electronic states (224 atoms): 458 s on 16 vCPUs (AMD EPYC).", "RPBE single points on 3 structures in our DFT code, with a search for lower electronic states (224 atoms): 666 s on 16 vCPUs (AMD EPYC).", "HSE06-D3(BJ) single points on 3 structures in our DFT code, with a search for lower electronic states (224 atoms): 67 s on one H200.", "r²SCAN+rVV10 force constants by finite differences in our DFT code, 4 runs (222 to 224 atoms): 769 to 5,999 s each on 16 vCPUs (AMD EPYC).", "r²SCAN+rVV10 force constants by finite differences in our DFT code (2 atoms): 21 s on 8 vCPUs (AMD EPYC).", "single points of a molecule or a capped cluster in HSE06-D3(BJ), ωB97M-V, r²SCAN+rVV10, in a triple-zeta basis, in our DFT code, 3 runs (44 to 46 atoms): 51 to 70 s each on 16 vCPUs (AMD EPYC).", "single points of a molecule or a capped cluster in HSE06-D3(BJ), ωB97M-V, r²SCAN+rVV10, in a triple-zeta basis, in our DFT code (2 atoms): 14 s on 8 vCPUs (Intel Xeon)."]}